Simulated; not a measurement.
{"material": "amorphous SiO₂/largely crystalline HfO₂ with an oxide layer of Tl, at 3.6×10¹⁴ cations/cm²", "family": "thinner and thicker dipole layers between amorphous silica and largely crystalline hafnia", "design": {"dopant": "Tl", "codopant": null, "share": 50, "cations": 4}, "added_cations_1e14_per_cm2": {"Tl": 3.63}, "method": "Learned potentials made this structure. NEP89 quenched the two films, and PET-MAD relaxed them, and then, with every mass set to 25 u, melted the middle of the stack at 5000 K, held it at 3200 K for 4.5 ps, cooled it to 1400 K in 9 ps and then to 100 K, and relaxed it. r²SCAN at 500 eV (PAW, Γ point, dipole correction) then relaxed it for up to 12 steps, towards 0.12 eV/Å. Atoms tagged 0 stayed where the potentials put them, and those tagged 2 moved as one body. The undoped stacks' and crystalline oxides' values were calculated beforehand in the DFT code, with the same PAW files. A threshold shift is the vacuum step of a blank, which is the same stack with a layer of HfO₂, less this stack's. The blank's layer has as many cations as this one. What HSE06 adds to the blank is taken from a blank with eight. No cell was tested for whether bonds still join the silica to the hafnia.", "check_against_measurements": "At this dose the method failed its check. With La, Al and Y, mean shifts from the blank were 0.165 V off, where predicting no shift gives 0.166, though the three came out in the measured order. From the stack with no layer, which wasn't the check's zero, they were 0.05 V off. The measured values were interpolated or scaled from other doses, and the other elements and quantities are unchecked at this one. No measured shift was compared for Tl.", "limits": "There is no silicon channel, gate metal or fixed charge, and the layer was put at the interface by hand. The potentials have no explicit long-range electrostatics. PET-MAD's energies favour large dipoles more than r²SCAN's do, so it probably exaggerates differences between layers. The slab's free faces can set its gap. The melt's height is fixed by an assumed volume for each oxide, which the added thickness mostly repeats.", "note": "This is one small glass. Its step scatters from glass to glass by 0.6 to 1.2 V, depending on the layer, so only the mean of many is a prediction. A state's shares are as the DFT code divides it among the atoms, and another division would give other shares.", "zero_of_the_shifts": "The blank only adds HfO₂ to HfO₂, which should shift nothing, yet its vacuum step lies 0.21 ± 0.05 V from that of the stack with no layer, for an unknown cause. So the zero of these shifts is unsure by about that much, and those from the blank were mostly more negative than the measured ones.", "threshold_shift_of_all_cells_V": {"mean": -0.675, "standard_error": 0.078, "cells": 127, "mean_from_the_stack_with_no_layer": -0.463}, "r2SCAN": {"vacuum_step_hafnia_less_silica_eV": 0.377, "slab_gap_eV": 3.426, "highest_filled_state_shares": {"Si": 0.01, "O": 0.52, "Hf": 0.04, "Tl": 0.43}, "lowest_empty_state_shares": {"Si": 0.03, "O": 0.36, "Hf": 0.04, "Tl": 0.57}, "threshold_shift_V": -0.875, "largest_force_left_eV_per_angstrom": 0.101, "dopants": {"Tl": {"effective_coordination_number": 3.8, "oxygen_bond_angstrom": 2.64, "share_of_its_oxygens_on_Si": 0.27, "share_of_its_oxygens_on_Hf": 0.73}}, "Si_O_Si_bridges": 48, "oxygens_on_one_Si": 1, "O_O_bonds": 0}, "structure_from_the_learned_potentials": {"cell_angstrom": [10.5, 10.5, 29.0], "elements": "Si O O Si Si Si Si O O Si Si O Si O O O O O O Si O O Si O O O O Si O Si O Si O O O O O O Si O O O Si O Si O Si Si O Si O Si Si O O Si O O O O O O O Si O Si O O O O O O O O O O Hf O O O O O O Hf Hf O Hf Hf Hf Hf O Hf O O Hf Hf Hf O O O O O O Hf Hf O O O O O O O Hf O O Hf O O O O O Hf O Hf O O O O O O O Hf O Hf O Hf Hf O O O Hf O Hf Hf Tl Tl Tl O Tl O", "tags": "111001111100101010001101100110101000101010111000011100101001101101110101111211211211111112111211211121221121112122111221211122121221121121112211111111", "positions_angstrom": [[0.626, 0.512, 13.657], [4.361, 4.36, 10.887], [3.418, 8.274, 12.034], [3.596, 3.694, 6.761], [5.059, 10.08, 8.581], [7.516, 4.708, 12.272], [1.888, 5.462, 12.892], [10.016, 10.42, 12.534], [10.27, 2.059, 13.706], [1.878, 8.357, 12.562], [6.963, 6.134, 8.349], [6.933, 4.547, 8.639], [10.01, 9.524, 11.18], [4.485, 0.013, 5.371], [6.045, 4.477, 12.941], [4.47, 0.942, 7.885], [1.957, 1.202, 12.815], [0.477, 1.61, 8.028], [4.698, 9.013, 7.433], [1.615, 8.083, 7.22], [3.447, 5.155, 13.248], [10.206, 5.73, 9.526], [4.222, 6.594, 6.714], [10.33, 3.628, 11.371], [7.658, 3.731, 10.972], [10.227, 4.294, 7.37], [6.672, 10.283, 8.748], [4.608, 9.228, 11.491], [4.163, 2.65, 12.911], [5.058, 1.201, 6.368], [8.668, 4.134, 13.296], [3.952, 9.093, 5.97], [10.025, 10.457, 9.865], [4.401, 7.62, 5.433], [2.312, 8.982, 6.011], [0.42, 6.954, 7.148], [0.857, 4.444, 13.615], [8.428, 6.353, 7.646], [4.253, 3.138, 9.797], [5.656, 6.439, 7.456], [0.88, 8.636, 11.297], [4.059, 3.789, 8.309], [3.381, 1.469, 12.099], [3.294, 2.003, 10.535], [7.132, 3.222, 9.531], [4.502, 2.638, 5.917], [7.608, 0.792, 7.849], [0.862, 3.185, 7.845], [8.03, 2.126, 8.72], [7.334, 7.65, 11.067], [1.608, 9.444, 13.744], [0.61, 4.654, 10.372], [9.959, 5.845, 7.887], [2.048, 3.235, 6.745], [8.66, 8.591, 11.121], [10.395, 0.1, 8.282], [6.886, 7.176, 9.592], [1.39, 3.783, 9.272], [3.802, 5.15, 6.113], [4.393, 9.557, 9.928], [4.39, 0.17, 12.224], [8.996, 0.065, 7.42], [3.724, 2.434, 16.644], [4.514, 4.184, 12.502], [0.916, 9.347, 8.021], [10.176, 3.507, 13.001], [5.73, 2.458, 9.788], [6.063, 8.5, 11.721], [6.688, 1.162, 6.533], [1.709, 5.393, 11.278], [2.917, 7.122, 7.629], [7.7, 6.264, 11.842], [3.657, 7.997, 20.135], [2.286, 7.729, 17.695], [8.068, 8.974, 17.124], [6.843, 0.418, 23.629], [7.258, 5.176, 15.942], [3.07, 7.678, 15.288], [8.773, 6.194, 21.989], [10.443, 7.407, 15.94], [4.895, 7.521, 17.58], [10.037, 4.154, 21.248], [1.925, 4.964, 16.466], [10.16, 0.578, 17.495], [1.47, 8.78, 15.97], [6.558, 3.188, 16.233], [2.594, 1.582, 18.039], [6.006, 6.395, 18.798], [0.296, 2.529, 20.371], [5.37, 5.994, 22.499], [9.634, 2.814, 18.737], [5.728, 2.359, 20.611], [7.602, 6.413, 17.513], [3.683, 9.586, 22.457], [7.073, 10.105, 18.464], [10.435, 6.107, 20.651], [7.709, 7.772, 21.283], [1.028, 0.832, 19.302], [8.348, 1.147, 16.834], [6.481, 1.758, 18.73], [6.755, 4.996, 23.473], [3.57, 0.262, 19.469], [0.475, 7.695, 21.753], [5.603, 10.037, 22.439], [3.327, 6.325, 16.7], [0.239, 9.185, 17.727], [7.517, 2.861, 21.539], [6.376, 6.198, 20.767], [4.072, 5.259, 18.688], [10.364, 5.776, 18.593], [2.095, 2.657, 21.374], [9.012, 4.211, 16.528], [2.847, 0.729, 21.201], [6.168, 8.065, 22.609], [6.6, 4.31, 18.721], [9.407, 7.582, 17.644], [5.166, 5.29, 16.334], [6.488, 0.45, 20.822], [4.729, 4.281, 21.476], [6.709, 8.369, 19.541], [3.616, 6.726, 23.001], [3.084, 4.327, 20.325], [9.331, 7.785, 19.81], [3.751, 9.007, 18.378], [8.652, 9.452, 21.9], [9.996, 0.986, 21.344], [5.322, 10.059, 17.531], [9.008, 2.581, 23.578], [1.459, 6.962, 13.255], [1.944, 5.82, 20.966], [4.563, 1.472, 22.025], [0.418, 4.156, 17.381], [2.602, 10.283, 17.012], [8.285, 1.11, 22.46], [4.104, 2.727, 19.308], [10.247, 9.578, 20.602], [8.409, 4.237, 22.674], [0.909, 2.125, 16.951], [1.645, 3.535, 18.992], [9.007, 0.016, 19.17], [2.566, 7.853, 21.757], [1.562, 9.784, 21.505], [7.894, 2.852, 17.802], [4.989, 3.627, 17.553], [7.848, 1.195, 14.391], [8.871, 8.208, 14.209], [4.636, 0.696, 15.307], [0.254, 0.077, 15.269], [5.701, 8.229, 15.081], [7.385, 6.367, 14.517]]}, "structure_after_r2SCAN": {"cell_angstrom": [10.5, 10.5, 29.0], "elements": "Si O O Si Si Si Si O O Si Si O Si O O O O O O Si O O Si O O O O Si O Si O Si O O O O O O Si O O O Si O Si O Si Si O Si O Si Si O O Si O O O O O O O Si O Si O O O O O O O O O O Hf O O O O O O Hf Hf O Hf Hf Hf Hf O Hf O O Hf Hf Hf O O O O O O Hf Hf O O O O O O O Hf O O Hf O O O O O Hf O Hf O O O O O O O Hf O Hf O Hf Hf O O O Hf O Hf Hf Tl Tl Tl O Tl O", "tags": "111001111100101010001101100110101000101010111000011100101001101101110101111211211211111112111211211121221121112122111221211122121221121121112211111111", "positions_angstrom": [[0.644, 0.724, 13.593], [4.406, 4.445, 10.835], [3.382, 8.388, 12.022], [3.596, 3.694, 6.761], [5.059, 10.08, 8.581], [7.533, 4.798, 12.224], [1.923, 5.588, 12.876], [10.032, 10.601, 12.476], [10.263, 2.223, 13.644], [1.858, 8.477, 12.577], [6.963, 6.134, 8.349], [6.933, 4.547, 8.639], [9.984, 9.609, 11.196], [4.485, 0.013, 5.371], [6.067, 4.614, 12.91], [4.47, 0.942, 7.885], [1.975, 1.372, 12.756], [0.477, 1.61, 8.028], [4.698, 9.013, 7.433], [1.615, 8.083, 7.22], [3.48, 5.263, 13.2], [10.243, 5.779, 9.506], [4.222, 6.594, 6.714], [10.34, 3.754, 11.359], [7.672, 3.747, 10.979], [10.227, 4.294, 7.37], [6.672, 10.283, 8.748], [4.593, 9.301, 11.482], [4.21, 2.76, 12.84], [5.058, 1.201, 6.368], [8.685, 4.3, 13.278], [3.952, 9.093, 5.97], [10.019, 10.487, 9.85], [4.401, 7.62, 5.433], [2.312, 8.982, 6.011], [0.42, 6.954, 7.148], [0.876, 4.588, 13.596], [8.428, 6.353, 7.646], [4.283, 3.185, 9.795], [5.656, 6.439, 7.456], [0.826, 8.69, 11.326], [4.059, 3.789, 8.309], [3.411, 1.57, 12.06], [3.296, 2.075, 10.498], [7.148, 3.228, 9.543], [4.502, 2.638, 5.917], [7.608, 0.792, 7.849], [0.862, 3.185, 7.845], [8.03, 2.126, 8.72], [7.321, 7.723, 11.03], [1.569, 9.622, 13.691], [0.658, 4.724, 10.354], [9.959, 5.845, 7.887], [2.048, 3.235, 6.745], [8.619, 8.7, 11.133], [10.395, 0.1, 8.282], [6.888, 7.235, 9.545], [1.39, 3.783, 9.272], [3.802, 5.15, 6.113], [4.36, 9.595, 9.916], [4.404, 0.263, 12.186], [8.996, 0.065, 7.42], [3.937, 2.948, 16.576], [4.548, 4.301, 12.455], [0.916, 9.347, 8.021], [10.186, 3.672, 12.981], [5.742, 2.473, 9.797], [6.036, 8.548, 11.676], [6.688, 1.162, 6.533], [1.742, 5.496, 11.256], [2.917, 7.122, 7.629], [7.72, 6.317, 11.73], [3.886, 8.559, 20.052], [2.497, 8.226, 17.643], [8.288, 9.54, 17.029], [7.058, 0.98, 23.545], [7.435, 5.676, 15.855], [3.248, 8.166, 15.217], [8.988, 6.757, 21.905], [10.614, 7.862, 15.94], [5.094, 8.063, 17.494], [10.252, 4.716, 21.163], [2.123, 5.487, 16.382], [10.367, 1.075, 17.426], [1.629, 9.219, 15.953], [6.761, 3.688, 16.152], [2.772, 2.143, 17.966], [6.211, 6.941, 18.712], [0.505, 3.092, 20.297], [5.585, 6.557, 22.414], [9.842, 3.356, 18.667], [5.939, 2.927, 20.539], [7.784, 6.975, 17.388], [3.898, 10.148, 22.373], [7.28, 10.669, 18.37], [10.647, 6.66, 20.585], [7.924, 8.335, 21.198], [1.223, 1.382, 19.221], [8.547, 1.672, 16.79], [6.671, 2.319, 18.645], [6.97, 5.558, 23.388], [3.774, 0.818, 19.38], [0.69, 8.258, 21.669], [5.818, 10.599, 22.354], [3.537, 6.826, 16.643], [0.439, 9.678, 17.735], [7.732, 3.423, 21.455], [6.589, 6.76, 20.673], [4.28, 5.794, 18.606], [10.547, 6.295, 18.528], [2.31, 3.22, 21.289], [9.211, 4.74, 16.448], [3.062, 1.292, 21.117], [6.383, 8.627, 22.525], [6.82, 4.861, 18.621], [9.571, 8.109, 17.626], [5.364, 5.81, 16.261], [6.703, 1.012, 20.737], [4.944, 4.844, 21.391], [6.935, 8.923, 19.432], [3.831, 7.288, 22.916], [3.291, 4.881, 20.253], [9.538, 8.326, 19.752], [3.95, 9.557, 18.298], [8.866, 10.014, 21.816], [10.21, 1.548, 21.26], [5.524, 10.594, 17.43], [9.222, 3.144, 23.494], [1.517, 7.076, 13.291], [2.158, 6.383, 20.882], [4.778, 2.034, 21.941], [0.606, 4.698, 17.3], [2.756, 10.801, 16.963], [8.5, 1.672, 22.375], [4.311, 3.276, 19.236], [10.469, 10.136, 20.526], [8.624, 4.799, 22.59], [1.091, 2.653, 16.862], [1.86, 4.072, 18.895], [9.203, 0.557, 19.098], [2.781, 8.415, 21.672], [1.776, 10.347, 21.421], [8.115, 3.393, 17.726], [5.202, 4.136, 17.478], [7.768, 1.609, 14.46], [8.955, 8.657, 14.275], [4.556, 1.1, 15.228], [0.433, 0.436, 15.252], [5.873, 8.747, 15.089], [7.533, 6.742, 14.347]]}, "run_times": ["melt and quench of 2 cells with the learned potential PET-MAD, 64 runs (150 atoms): 1,851 to 4,333 s each on 4 vCPUs (AMD EPYC, Intel Xeon).", "r²SCAN relaxation, 127 runs (150 atoms): 107 to 1,980 s each on 16 vCPUs (AMD EPYC, Intel Xeon).", "HSE06 single point, 4 runs (150 atoms): 478 to 861 s each on 16 vCPUs (AMD EPYC, Intel Xeon)."]}